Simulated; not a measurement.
{"formula": "Mg2PtNpO8", "space_group": "Cmmm", "property": "Mössbauer parameters", "of": {"nucleus": "237Np"}, "method": {"name": "r²SCAN", "program": "dft", "known_error": "In our tests its isomer shifts missed 6 measured ones by 6 mm/s on average, of a range of 92."}, "notes": ["The parameters are for atoms at rest. They are calculated with harder PAW data than usual. Velocities are for the γ ray of 59.54 keV. The coupling is eQVzz, for the ground level's tabulated quadrupole moment Q of +3886 mb (Stone, IAEA, INDC(NDS)-0833, 2021).", "The isomer shift is against NpAl₂, from the density at the nucleus by a straight line that is fitted to the measured shifts of 6 sites. So few sites, of which only one is in a metal, make the known error itself unsure. The one of Np(VI) was missed by 16 mm/s when it was left out of the fit. We haven't compared this nucleus's calculated couplings with measured ones.", "Spin–orbit coupling is left out, which can move the gradients at and beside Pt and Np. In our tests it moved some heavy elements' by next to nothing, and Bi's in Bi₂Se₃ by over half.", "The gradients are those of the magnetic state, whose order, uneven filling of the orbitals or slight distortion can give a site a gradient or an asymmetry that the structure's symmetry forbids.", "The line was fitted to shifts from −57 to +35 mm/s, so one outside that range may be further off.", "The remaining notes are on the crystal's structure and ground state.", "A partly filled 5f shell has several states in r²SCAN, and a calculation can end in one that is up to 0.1 eV per atom above the lowest, with another gap and another ranking of the magnetic orders.", "The ground state's moments on neptunium are the spins alone, without the orbital moments that spin–orbit coupling brings. The real moments on neptunium, and their order, may be quite different, or they may vanish.", "r²SCAN puts the filled 5f levels of neptunium too high and the empty ones too low, which can close a gap.", "Without a U, r²SCAN can turn an insulating oxide or halide with moments into a metal.", "The magnetic orders were compared without spin–orbit coupling, which is strong on Pt, and can change which is lowest.", "r²SCAN can give a metal moments that are too large, or that the real one lacks, and can choose the wrong order."], "values": {"sites": {"Np": {"isomer_shift_mm_per_s": -62, "quadrupole_coupling_mm_per_s": null}}}, "structure": {"cell": {"a": 6.507, "b": 6.777, "c": 6.33}, "sites": [["Mg", "4k", 0, 0, 0.2415], ["Pt", "2b", 0.5, 0, 0], ["Np", "2c", 0.5, 0, 0.5], ["O", "4g", 0.2118, 0, 0], ["O", "4h", 0.2027, 0, 0.5], ["O", "8n", 0, 0.3042, 0.2355]], "relaxed_in": "r²SCAN", "starting_structure": "a calculated one from the Alexandria database"}, "ground_state": {"method": "r²SCAN", "program": "dft", "energy_above_hull_meV_per_atom": 93, "magnetic_order": "antiferromagnetic"}, "notes_on_the_results": {"notes": ["At Np the calculation gives a quadrupole coupling eQVzz of −132.43 mm/s, from Vzz = −67.7 along c and η = 0.27, with Vzz in 10²¹ V/m².", "No quadrupole coupling is given as a value, since the f shell may be partly filled, and this calculation can't be relied on for which of its orbitals are filled.", "No hyperfine field is given, since at Np it usually comes mostly from the 5f electrons' orbital moment, which needs spin–orbit coupling.", "The remaining notes are on the crystal's structure and ground state.", "Spin–orbit coupling takes the ground state's density of states at the Fermi level from 0.25 to 0.39 per eV per atom."]}, "run_times": {"this_property": ["r²SCAN single point with electric field gradients, 2 runs (24 atoms, spin-polarised, 800 eV cutoff): 50 s (336 k-points) and 3.2 min (686 k-points) on 16 vCPUs."]}}